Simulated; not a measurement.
{"formula": "Tl4CaCd3F12", "space_group": "Im-3m", "property": "electric field gradients and quadrupole couplings", "method": {"name": "r²SCAN", "program": "dft", "known_error": "In our tests on 74 crystals, 83 quadrupole couplings of various elements lay typically 10% from the measured ones, and within 25% four times in five, though small ones can be far off."}, "notes": ["The gradients are for atoms at rest. Vzz is the tensor's principal value of largest size. A site's number counts its element's sites in the structure's order.", "Spin–orbit coupling is left out, which can move the gradients at and beside Tl. In our tests it moved some heavy elements' by next to nothing, and Bi's in Bi₂Se₃ by over half.", "We haven't compared a gradient at Tl with measurement, so the known error doesn't cover it.", "The remaining notes are on the crystal's structure and ground state.", "Without spin–orbit coupling, the gap in r²SCAN of a halide of Tl or Pb is typically about 10% too narrow.", "With spin–orbit coupling a gap in r²SCAN is usually too narrow, so it needn't be nearer the real one than the gap without."], "structure": {"cell": {"a": 8.834}, "sites": [["Tl", "8c", 0.25, 0.25, 0.25], ["Ca", "2a", 0, 0, 0], ["Cd", "6b", 0, 0.5, 0.5], ["F", "12d", 0.25, 0, 0.5], ["F", "12e", 0.2506, 0, 0]], "relaxed_in": "r²SCAN", "starting_structure": "a calculated one from the Alexandria database"}, "values": {"sites": {"Tl": {"Vzz_1e21_V_per_m2": 0.28, "asymmetry": 0.0}, "Ca": {"Vzz_1e21_V_per_m2": 0.0}, "Cd": {"Vzz_1e21_V_per_m2": -0.95, "asymmetry": 0.0, "Vzz_axis": "along ⟨100⟩ (towards a neighbouring F)"}, "F1": {"Vzz_1e21_V_per_m2": 7.08, "asymmetry": 0.0}, "F2": {"Vzz_1e21_V_per_m2": 3.51, "asymmetry": 0.0}}}, "ground_state": {"method": "r²SCAN", "program": "dft", "energy_above_hull_meV_per_atom": 17, "magnetic_order": "none"}, "notes_on_the_results": {"notes": ["Among the atoms of Cd, Vzz lies along 3 different directions."]}, "run_times": {"this_property": ["r²SCAN single point with electric field gradients (20 atoms, 5×5×5 k-mesh): 14 s on 4 vCPUs (Intel Xeon)."]}}